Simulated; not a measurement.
{"formula": "C24H28N4O4", "space_group": "P-1", "property": "electric field gradients and quadrupole couplings", "method": {"name": "r²SCAN+rVV10", "program": "dft", "known_error": "In our tests on 74 crystals, 83 quadrupole couplings of various elements lay typically 10% from the measured ones, and within 25% four times in five, though small ones can be far off."}, "notes": ["The gradients are for atoms at rest. Vzz is the tensor's principal value of largest size. A coupling is the size of eQVzz/h, for the isotope's tabulated quadrupole moment Q (Stone, IAEA, INDC(NDS)-0833, 2021). A site's number counts its element's sites in the structure's order.", "Our tests had no ²H, and no ¹⁴N in a molecule. Where water or a CH₃, NH₃ or NH₄ group turns, a measured coupling is an average, and can be far smaller.", "The remaining notes are on the crystal's structure and ground state.", "In a crystal of molecules, the gap in r²SCAN+rVV10 was typically 35 to 45% narrower than by G₀W₀ in our tests."], "caution": "Some of these results are doubtful; see the notes after them.", "structure": {"cell": {"a": 6.068, "b": 9.329, "c": 9.497, "alpha": 86.59, "beta": 72.22, "gamma": 86.2}, "sites": [["C", "2i", 0.0161, 0.4715, 0.1921], ["C", "2i", 0.0428, 0.7724, 0.5403], ["C", "2i", 0.0659, 0.793, 0.3826], ["C", "2i", 0.06, 0.3105, 0.2144], ["C", "2i", 0.094, 0.1367, 0.8171], ["C", "2i", 0.1226, 0.1589, 0.6667], ["C", "2i", 0.1214, 0.8366, 0.0796], ["C", "2i", 0.1742, 0.2668, 0.3363], ["C", "2i", 0.2815, 0.7644, 0.2776], ["C", "2i", 0.3085, 0.7861, 0.1277], ["C", "2i", 0.3045, 0.3853, 0.3755], ["C", "2i", 0.3317, 0.1315, 0.2876], ["H", "2i", 0.115, 0.4829, 0.7133], ["H", "2i", 0.1428, 0.853, 0.9623], ["H", "2i", 0.1594, 0.266, 0.1087], ["H", "2i", 0.1779, 0.5257, 0.1676], ["H", "2i", 0.1893, 0.478, 0.4192], ["H", "2i", 0.2415, 0.0983, 0.8531], ["H", "2i", 0.2392, 0.0536, 0.2491], ["H", "2i", 0.2915, 0.1365, 0.5885], ["H", "2i", 0.3868, 0.3447, 0.4582], ["H", "2i", 0.3924, 0.0806, 0.3761], ["H", "2i", 0.4266, 0.7223, 0.3141], ["H", "2i", 0.4419, 0.4214, 0.2782], ["H", "2i", 0.475, 0.7591, 0.0487], ["H", "2i", 0.4843, 0.1616, 0.1975], ["O", "2i", 0.1589, 0.7586, 0.7382], ["O", "2i", 0.2862, 0.4606, 0.916], ["N", "2i", 0.0752, 0.4962, 0.9337], ["N", "2i", 0.2185, 0.7888, 0.5852]], "relaxed_in": "r²SCAN+rVV10", "starting_structure": "a measured one from the Crystallography Open Database"}, "values": {"sites": {"C1": {"Vzz_1e21_V_per_m2": 3.92, "asymmetry": 0.31}, "C2": {"Vzz_1e21_V_per_m2": 2.47, "asymmetry": 0.21}, "C3": {"Vzz_1e21_V_per_m2": 2.26, "asymmetry": 0.66}, "C4": {"Vzz_1e21_V_per_m2": 3.63, "asymmetry": 0.34}, "C5": {"Vzz_1e21_V_per_m2": 3.06, "asymmetry": 0.14}, "C6": {"Vzz_1e21_V_per_m2": 2.97, "asymmetry": 0.15}, "C7": {"Vzz_1e21_V_per_m2": 3.19, "asymmetry": 0.03}, "C8": {"Vzz_1e21_V_per_m2": 0.95, "asymmetry": 0.32}, "C9": {"Vzz_1e21_V_per_m2": 2.96, "asymmetry": 0.18}, "C10": {"Vzz_1e21_V_per_m2": 3.12, "asymmetry": 0.07}, "C11": {"Vzz_1e21_V_per_m2": 1.08, "asymmetry": 0.49}, "C12": {"Vzz_1e21_V_per_m2": 1.13, "asymmetry": 0.13}, "H1": {"Vzz_1e21_V_per_m2": 2.73, "asymmetry": 0.08, "isotope": "2H", "quadrupole_coupling_size_MHz": 0.189, "highest_NQR_line_MHz": 0.145}, "H2": {"Vzz_1e21_V_per_m2": 2.8, "asymmetry": 0.06, "isotope": "2H", "quadrupole_coupling_size_MHz": 0.194, "highest_NQR_line_MHz": 0.148}, "H3": {"Vzz_1e21_V_per_m2": 2.67, "asymmetry": 0.02, "isotope": "2H", "quadrupole_coupling_size_MHz": 0.185, "highest_NQR_line_MHz": 0.139}, "H4": {"Vzz_1e21_V_per_m2": 2.65, "asymmetry": 0.08, "isotope": "2H", "quadrupole_coupling_size_MHz": 0.183, "highest_NQR_line_MHz": 0.141}, "H5": {"Vzz_1e21_V_per_m2": 2.8, "asymmetry": 0.03, "isotope": "2H", "quadrupole_coupling_size_MHz": 0.193, "highest_NQR_line_MHz": 0.147}, "H6": {"Vzz_1e21_V_per_m2": 2.87, "asymmetry": 0.06, "isotope": "2H", "quadrupole_coupling_size_MHz": 0.198, "highest_NQR_line_MHz": 0.152}, "H7": {"Vzz_1e21_V_per_m2": 2.78, "asymmetry": 0.03, "isotope": "2H", "quadrupole_coupling_size_MHz": 0.192, "highest_NQR_line_MHz": 0.146}, "H8": {"Vzz_1e21_V_per_m2": 2.86, "asymmetry": 0.07, "isotope": "2H", "quadrupole_coupling_size_MHz": 0.198, "highest_NQR_line_MHz": 0.152}, "H9": {"Vzz_1e21_V_per_m2": 2.8, "asymmetry": 0.04, "isotope": "2H", "quadrupole_coupling_size_MHz": 0.193, "highest_NQR_line_MHz": 0.147}, "H10": {"Vzz_1e21_V_per_m2": 2.84, "asymmetry": 0.06, "isotope": "2H", "quadrupole_coupling_size_MHz": 0.196, "highest_NQR_line_MHz": 0.15}, "H11": {"Vzz_1e21_V_per_m2": 2.88, "asymmetry": 0.05, "isotope": "2H", "quadrupole_coupling_size_MHz": 0.199, "highest_NQR_line_MHz": 0.152}, "H12": {"Vzz_1e21_V_per_m2": 2.66, "asymmetry": 0.03, "isotope": "2H", "quadrupole_coupling_size_MHz": 0.184, "highest_NQR_line_MHz": 0.139}, "H13": {"Vzz_1e21_V_per_m2": 2.9, "asymmetry": 0.06, "isotope": "2H", "quadrupole_coupling_size_MHz": 0.201, "highest_NQR_line_MHz": 0.153}, "H14": {"Vzz_1e21_V_per_m2": 2.82, "asymmetry": 0.04, "isotope": "2H", "quadrupole_coupling_size_MHz": 0.195, "highest_NQR_line_MHz": 0.148}, "O1": {"Vzz_1e21_V_per_m2": 21.0, "asymmetry": 0.89, "isotope": "17O", "quadrupole_coupling_size_MHz": 13.0, "highest_NQR_line_MHz": 3.5}, "O2": {"Vzz_1e21_V_per_m2": 23.8, "asymmetry": 0.59, "isotope": "17O", "quadrupole_coupling_size_MHz": 14.7, "highest_NQR_line_MHz": 4.18}, "N1": {"Vzz_1e21_V_per_m2": -5.82, "asymmetry": 0.76, "Vzz_axis": "at 90° to its shortest bond (to O)", "isotope": "14N", "quadrupole_coupling_size_MHz": 2.88, "highest_NQR_line_MHz": 2.71}, "N2": {"Vzz_1e21_V_per_m2": -11.4, "asymmetry": 0.74, "Vzz_axis": "at 30° to its shortest bond (to C)", "isotope": "14N", "quadrupole_coupling_size_MHz": 5.63, "highest_NQR_line_MHz": 5.26}}}, "ground_state": {"method": "r²SCAN+rVV10", "program": "dft", "energy_above_hull_meV_per_atom": 297, "magnetic_order": "none"}, "notes_on_the_results": {"notes": ["By Löwdin's projections, N1's p orbital along the axis of Vzz holds 1.35 electrons, and the two across it 1.06 each on average; N2's p orbital along the axis of Vzz holds 1.54 electrons, and the two across it 1.04 each on average. These counts move charge from anions to cations, so they compare only between sites with like neighbours, and to about 0.03 electron. In our tests such counts followed large changes of a gradient, but not always those of about 10%.", "Where the asymmetry is near 1, Vzz's sign and axis say little.", "The remaining notes are on the crystal's structure and ground state.", "Its volume ends 8% smaller than in the measured structure from which it began. The calculation leaves out thermal and zero-point expansion.", "Another structure of this formula, a measured one (COD 2231669) in space group C2/c, made of separate C₆H₇ON molecules, lies 154 meV per atom below the crystal."]}, "run_times": {"this_property": ["r²SCAN+rVV10 single point with electric field gradients (60 atoms, 72 k-points): 20 s on 16 vCPUs (AMD EPYC).", "r²SCAN+rVV10 single point (60 atoms, 72 k-points): 25 s on 16 vCPUs (AMD EPYC).", "Together these used 12 vCPU-minutes."]}}